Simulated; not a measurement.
{"formula": "Cu6ZrWS8", "space_group": "F-43m", "property": "dielectric response", "method": {"name": "r²SCAN perturbation theory, at 0 K", "program": "dft", "known_error": "In our tests against measurements, in r²SCAN, electronic permittivities over 5, in transition metals' compounds, were typically 16% too high (12 crystals), and static ones under 20 in those compounds were 13% off (10, mostly measured at room temperature)."}, "notes": ["In our tests on crystals that have gaps under 1.5 eV and no Pb or Bi, the electronic permittivity was up to 40% off.", "Our six compounds of Cu had electronic permittivities 15 to 38% too high.", "The indices and the reflectance, at normal incidence, hold well below the gap and above the vibrations, and the polarisability is by Clausius and Mossotti's relation.", "Tensors have x along a and y in the plane of a and b, and a Born tensor is that of the atom at its site's listed position, with a row for each direction of the field. An element's sites are numbered in the structure's order.", "The listed frequencies are harmonic, at Γ and transverse, with each degenerate set given once. Stability away from Γ wasn't calculated.", "The static permittivity is for a cell that keeps its shape, so it leaves out any part from a piezoelectric strain.", "The values leave out spin–orbit coupling.", "The remaining notes are on the crystal's structure and ground state.", "r²SCAN puts Cu's and Ag's filled d levels too high, so such a compound's gap is typically 0.6 to 1.1 eV too narrow, and can close."], "caution": "Some of these results are doubtful; see the notes after them.", "structure": {"cell": {"a": 10.996}, "sites": [["Cu", "24f", 0.2539, 0, 0], ["Zr", "4a", 0, 0, 0], ["W", "4b", 0.5, 0.5, 0.5], ["S", "16e", 0.1258, 0.1258, 0.1258], ["S", "16e", 0.6185, 0.6185, 0.6185]], "relaxed_in": "r²SCAN", "starting_structure": "a calculated one, made by putting other elements into a structure from the Materials Project or the Crystallography Open Database and relaxing it with the learned potential PET-OMat"}, "values": {"static_permittivity": 6.61, "electronic_permittivity": 6.14, "ionic_permittivity": 0.47, "refractive_index": 2.48, "principal_refractive_indices": [2.479, 2.479, 2.479], "birefringence": 0.0, "reflectance_below_the_gap": 0.181, "electronic_polarisability_Å3_per_formula_unit": 50.1, "static_permittivity_tensor": [[6.61, 0, 0], [0, 6.61, 0], [0, 0, 6.61]], "electronic_permittivity_tensor": [[6.14, 0, 0], [0, 6.14, 0], [0, 0, 6.14]], "born_charges_e": [{"site": "Cu", "mean": 0.35, "tensor": [[0.13, 0, 0], [0, 0.47, 0.29], [0, 0.29, 0.47]]}, {"site": "Zr", "mean": 2.37}, {"site": "W", "mean": 1.45}, {"site": "S1", "mean": -1.1, "tensor": [[-1.1, -0.32, -0.32], [-0.32, -1.1, -0.32], [-0.32, -0.32, -1.1]]}, {"site": "S2", "mean": -0.38, "tensor": [[-0.38, -0.5, -0.5], [-0.5, -0.38, -0.5], [-0.5, -0.5, -0.38]]}], "infrared_active_frequencies_cm-1": [94, 124, 147, 191, 227, 272, 415, 429], "permittivity_that_each_adds": [0.06, 0.0, 0.01, 0.02, 0.12, 0.01, 0.22, 0.03], "other_optical_frequencies_cm-1": [44, 85, 154, 188, 193, 225, 239, 273, 385, 439], "highest_polar_longitudinal_frequency_cm-1": 431}, "ground_state": {"method": "r²SCAN", "program": "dft", "energy_above_hull_meV_per_atom": 32, "magnetic_order": "none"}, "notes_on_the_results": {"notes": ["The k-mesh may be coarse for the vibrations. It wasn't refined further, since a small error in their forces would change the static permittivity by under 4%.", "Of the 0.47 that the ions add to the mean permittivity, 0.22 comes from the vibration at 415 cm⁻¹ (kinetic energy 66% S and 31% Zr), 0.12 from that at 227 cm⁻¹ (84% S and 13% Cu) and 0.06 from that at 94 cm⁻¹ (80% Cu and 13% W). The polar vibrations' mean frequency, weighted by what each adds and taken over inverse squares, is 201 cm⁻¹.", "The lowest optical vibration's kinetic energy is 80% Cu and 20% S, and the highest one's 99% S."]}, "run_times": {"this_property": ["r²SCAN DFPT Γ-point phonons, permittivity and Born charges with their ground state (16 atoms, 4×4×4 k-mesh, further k-points of its own for the field's response): 45 s on 16 vCPUs (AMD EPYC)."]}}